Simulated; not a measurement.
{"formula": "CsSrBr3", "space_group": "Pnma", "property": "relaxed structure and formation energy", "method": {"name": "r²SCAN+rVV10", "program": "dft"}, "notes": ["A learned potential took the relaxation's first steps, and DFT finished it. No distortion of lower symmetry was looked for, except any that an order of spins or orbitals brings, so the crystal may be unstable against one.", "The hull is built from a list of measured and predicted phases of these elements, in the same method. Most of those were relaxed by a learned potential and then loosely by DFT, which in a few left the potential's cell as it was.", "A label such as Br1 counts that element's sites, in the structure's order.", "The formation energy is relative to bcc Cs, fcc Sr (ferromagnetic in r²SCAN+rVV10, unlike the real metal; the moments lower that metal by about 8 meV per Sr atom) and solid Br₂.", "The relaxed crystal is itself among the listed phases, one from the Materials Project.", "The gap of a halide in r²SCAN+rVV10 is typically 25 to 35% too narrow, by our tests."], "values": {"formation_energy_eV_per_atom": -2.284, "energy_above_hull_meV_per_atom": 19, "cohesive_energy_eV_per_atom": 3.72, "band_gap_eV": 5.26, "gap_is_direct": false, "least_direct_gap_eV": 5.29, "density_g_per_cm3": 3.84, "volume_Å3_per_atom": 39.81, "magnetic_order": "none", "dimensions_of_bonding": 3, "is_polar": false, "nearest_neighbours_Å": {"Sr–Br": 3.0, "Cs–Br": 3.62}, "neighbours": {"Cs": "9 Br (8 at 3.62 to 3.97 and 1 at 4.50 Å) [1 more Br at 4.91 Å]", "Sr": "6 Br (2 at 3.00 and 4 at 3.01 Å) [SrBr₆ octahedron]", "Br1": "2 Sr at 3.00 Å (157° apart) and 3 Cs (1 at 3.64, 1 at 3.65 and 1 at 4.50 Å)", "Br2": "2 Sr at 3.01 Å (150° apart) and 3 Cs (1 at 3.62, 1 at 3.93 and 1 at 3.97 Å)"}, "lowest_mixture_of_other_formulas": [{"formula": "CsSr2Br5", "space_group": "P2_1/c", "share_of_atoms": 0.8, "formation_energy_eV_per_atom": -2.363, "structure_is_by_analogy": true}, {"formula": "CsBr", "space_group": "Pm-3m", "share_of_atoms": 0.2, "formation_energy_eV_per_atom": -2.06, "structure_is_from": "the Materials Project"}], "energy_above_that_mixture_meV_per_atom": 19}, "structure": {"cell": {"a": 8.429, "b": 11.752, "c": 8.038}, "sites": [["Cs", "4c", 0.0648, 0.25, 0.48], ["Sr", "4a", 0, 0, 0], ["Br", "4c", 0.4888, 0.25, 0.5743], ["Br", "8d", 0.1987, 0.5384, 0.6941]], "relaxed_in": "r²SCAN+rVV10", "before_relaxation": {"source": "a calculated one from the Materials Project", "space_group": "Pnma", "cell": {"a": 8.507, "b": 11.792, "c": 8.212}, "sites": [["Cs", "4c", 0.0584, 0.25, 0.4807], ["Sr", "4a", 0, 0, 0], ["Br", "4c", 0.4841, 0.25, 0.5802], ["Br", "8d", 0.2061, 0.5412, 0.7035]]}}, "notes_on_the_results": {"notes": ["Through its 6 Br, Sr shares corners with 6 Sr (Sr–Br–Sr 150 to 157°). That count leaves out Cs.", "Another structure of this formula, one from the Materials Project in space group Cmcm, lies 3 meV per atom below the crystal, which counts as a tie, and its volume is about 3% smaller.", "No moments survive from a start with parallel spins.", "The band gap is indirect, from the zone-boundary point k = (0.5, 0, 0.5) to Γ. The least direct gap lies at Γ. Here k is in the reciprocal axes of the conventional cell."], "on_the_method": {"known_error": "On compounds with a large volume per atom in our tests, it missed measured formation enthalpies by 0.06 eV per atom and volumes by 1.7% on average. Its competing phases and elements may have used any of our builds. Put on one zero, their energies agreed within 0.13 meV per atom in nine of ten, but about one magnetic run in fifty ended in another state."}}, "run_times": {"relaxation_and_ground_state": ["The learned potential PET-MAD, first guess at the structure, which DFT may not use (20 atoms): 22 s on 4 vCPUs (Intel Xeon).", "r²SCAN+rVV10 single point (20 atoms, 18 k-points, spin-polarised): 35 s on 4 vCPUs (Intel Xeon 6975P-C).", "r²SCAN+rVV10 relaxation, 2 runs (20 atoms): 55 s (18 k-points, 6 steps) and 56 s (72 k-points, 2 steps) on 4 vCPUs (Intel Xeon).", "r²SCAN+rVV10 single point with band energies (20 atoms, 18 k-points, bands at 48 k-points): 20 s on 16 vCPUs (AMD EPYC).", "r²SCAN+rVV10 single point with band energies (20 atoms, 18 k-points, bands at 22 k-points): 63 s on 4 vCPUs (Intel Xeon Platinum 8124M).", "Together these used 21 vCPU-minutes."]}}